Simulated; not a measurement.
{"formula": "Ta2Ni9Ir", "space_group": "P-1", "property": "Mössbauer parameters", "of": {"nucleus": "193Ir"}, "method": {"name": "r²SCAN", "program": "dft", "known_error": "These runs use's own PAW data, which differ from the ground state's."}, "notes": ["Spin–orbit coupling is left out, which can move the gradients at and beside Ta and Ir. In our tests it moved some heavy elements' by next to nothing, and Bi's in Bi₂Se₃ by over half."], "structure": {"cell": {"a": 4.395, "b": 5.792, "c": 6.278, "alpha": 68.99, "beta": 89.88, "gamma": 75.15}, "sites": [["Ta", "2i", 0.4061, 0.2776, 0.9183], ["Ni", "1a", 0, 0, 0], ["Ni", "2i", 0.0788, 0.2472, 0.5871], ["Ni", "2i", 0.1644, 0.4862, 0.1801], ["Ni", "2i", 0.2394, 0.7658, 0.75], ["Ni", "2i", 0.339, 0.9959, 0.3348], ["Ir", "1h", 0.5, 0.5, 0.5]], "relaxed_in": "r²SCAN", "starting_structure": "a calculated one from the Alexandria database"}, "values": {"sites": {"Ir": {"isomer_shift_mm_per_s": 1.32, "quadrupole_splitting_mm_per_s": 2.06, "Vzz_1e21_V_per_m2": 13.3, "asymmetry": 0.2, "Vzz_axis": "towards a neighbouring Ta"}}}, "ground_state": {"method": "r²SCAN", "program": "dft", "energy_above_hull_meV_per_atom": 121, "magnetic_order": "none"}, "notes_on_the_results": {"notes": ["The parameters are for atoms at rest. Velocities are for the γ ray of 73 keV. The splitting has the sign of eQVzz, for the ground level's tabulated quadrupole moment Q of +751 mb (Stone, IAEA, INDC(NDS)-0833, 2021).", "By Löwdin's projections in the DFT code, Ir's d orbitals hold 8.03 electrons, and dxy + dx²−y² − (dxz + dyz)/2 − dz² is +0.01, with z along the axis of Vzz. These counts move charge from anions to cations, so they compare only between sites with like neighbours, and to about 0.03 electron. A positive imbalance makes Vzz more positive, but uneven p orbitals, which aren't counted, often outweigh it.", "The isomer shift is against Ir metal, from the density at the nucleus by a straight line that is fitted to the measured shifts of 7 sites. So few sites make the known error itself unsure, and five of them are complex ions, which we calculated in salts of our own choice."]}, "run_times": {"this_property": ["r²SCAN single point with electric field gradients (12 atoms, 1,440 k-points): 2.4 min on 16 vCPUs (Intel Xeon).", "r²SCAN single point with electric field gradients on a coarser k-mesh as a check (12 atoms, 672 k-points): 45 s on 16 vCPUs (Intel Xeon).", "r²SCAN single point (12 atoms, 672 k-points): 73 s on 16 vCPUs (Intel Xeon).", "Together these used 69 vCPU-minutes."]}}